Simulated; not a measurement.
{"formula": "Ba3ScBi3", "space_group": "Cmce", "property": "refractive index and optical absorption", "method": {"name": "r²SCAN+rVV10 by independent particles, moved to HSE06's gap, without excitons, local fields, phonons or spin–orbit coupling", "program": "dft", "known_error": "In our tests on 54 crystals with direct gaps over 1.2 eV, it missed the refractive index measured below the gap by 3% on average, while Abbe numbers were about a quarter too high, and absorption near the edge was often only half the measured."}, "notes": ["If p, d or f levels of Bi form a band edge, spin–orbit coupling mixes them, which can brighten a weak or forbidden transition, though not one that parity forbids, and can shrink the spread between polarisations.", "The onsets share the error of HSE06's gap. In our tests on 56 compounds of Tl, Pb or Bi, HSE06 without spin–orbit coupling missed the measured gap by 0.5 eV on average, and was usually too wide.", "Coordinates of k are in the reciprocal axes of the conventional cell.", "The remaining notes are on the crystal's structure and ground state.", "The ground state's band edges weren't searched for again with spin–orbit coupling, so its gap with that may be too wide. The ground state's two gaps alone don't show whether spin–orbit coupling has inverted the bands.", "Without spin–orbit coupling, the gap in r²SCAN+rVV10 of a compound of Pb, Bi or Po can be far wider than the real one, as it is in PbTe and Bi₂Te₃.", "With spin–orbit coupling a gap in r²SCAN+rVV10 is usually too narrow, unless the bands are inverted, so it needn't be nearer the real one than the gap without."], "caution": "Some of these results are doubtful; see the notes after them.", "values": {"refractive_index_at_long_wavelengths": 3.04, "electronic_permittivity": 9.23, "refractive_index_at_589_nm": 3.65, "refractive_index_at_589_nm_by_polarisation": {"along a": 3.51, "along b": 3.94, "along c": 3.56}, "birefringence_at_long_wavelengths": 0.135, "birefringence_at_589_nm": 0.426, "abbe_number": null, "onset_of_direct_absorption_at_1_per_μm_eV": 1.4, "onset_above_band_gap_eV": 0.17, "onset_of_direct_absorption_at_10_per_μm_eV": 1.85, "direct_absorption_at_589_nm_per_μm": 21, "efficiency_of_an_ideal_solar_cell_0.5_μm_thick_by_direct_absorption_percent": 28.3}, "structure": {"cell": {"a": 21.758, "b": 7.482, "c": 14.494}, "sites": [["Ba", "8f", 0, 0.1761, 0.1554], ["Ba", "16g", 0.177, 0.186, 0.8675], ["Sc", "8d", 0.4152, 0, 0], ["Bi", "8f", 0, 0.2226, 0.3973], ["Bi", "16g", 0.1604, 0.2053, 0.6221]], "relaxed_in": "r²SCAN+rVV10", "starting_structure": "a calculated one from the Alexandria database"}, "ground_state": {"method": "r²SCAN+rVV10", "program": "dft", "energy_above_hull_meV_per_atom": 8, "magnetic_order": "none"}, "notes_on_the_results": {"notes": ["Every transition is moved up by 0.31 eV, which makes the least direct gap 1.24 eV, as in HSE06. That is also its band gap.", "The transition across r²SCAN+rVV10's least direct gap, at the zone-boundary point k = (1, 0, 0), is forbidden or nearly so: its Kane energy 2|p|²/m is under 0.01 eV. The first transition at that point whose mean Kane energy is 1 eV or more lies 0.71 eV higher.", "Some polarisation reaches 1 per μm at 1.38 eV, and at 1.50 eV all of them do, a spread of 0.12 eV. By axis, it is first reached at 1.38 eV along a, 1.50 eV along b and 1.48 eV along c.", "Up to 8 eV, the mean ε₂, smoothed by 0.1 eV, has peaks of 11 at 2.7 eV and 11 at 4.6 eV.", "Light of 589 nm lies above the direct gap, so the index there is the real part of a complex one, which we haven't tested and which can change fast with the wavelength. The mean index doesn't rise from 656 nm to 486, where it is 3.89 and 3.51, so it has no Abbe number.", "Sunlight (AM1.5G) offers 38.2 mA/cm² above the band gap of 1.24 eV, of which a film 500 nm thick on a mirror, with no reflection at its front, absorbs 32.8. With only the radiative loss of a perfect absorber with that gap, a film's efficiency would be 28.3%.", "Spin–orbit coupling, which is left out, narrows the least direct gap by 0.33 eV, and may move the onsets by as much. A solar cell's efficiency could be far from this one.", "The remaining notes are on the crystal's structure and ground state.", "The crystal lies 8 meV per atom above another structure of this formula, one built by analogy with a form of Ba₃ScSb₃, in space group P2_1/c."]}, "run_times": {"this_property": ["HSE06 single point with band energies (28 atoms, 6 k-points, bands at 4 k-points): 41 s on 32 vCPUs (AMD EPYC).", "r²SCAN+rVV10 single point with independent-particle optics (28 atoms, 45 k-points, 446 bands, k·p interpolation between the k-points): 3.4 min on 16 vCPUs (Intel Xeon).", "r²SCAN+rVV10 single point with independent-particle optics (28 atoms, 45 k-points, 1 k-point for the optics, 130 empty bands): 46 s on 16 vCPUs (AMD EPYC).", "Together these used 88 vCPU-minutes."]}}